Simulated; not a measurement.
{"formula": "EuSe", "space_group": "Fm-3m", "property": "the optical frequencies, with the atoms that move in each", "method": {"name": "lattice dynamics at Γ, starting from the crystal as relaxed in LDA", "program": "our DFT code", "run_in": "LDA", "as_run": ["Our DFT code calculated the vibrations at Γ by perturbation theory in LDA, for the relaxed crystal, in its magnetic order."], "in_general": "The harmonic frequencies at the zone centre of the primitive cell are calculated in the ground state's own method and magnetic order, for a metal or an insulator. They leave out the longitudinal shift, anharmonicity and the rest of the zone, so they can't show that a crystal is stable. Against 15 or more crystals' measurements, r²SCAN's and HSE06's highest frequency was typically 2 or 3% off, more if soft. Our DFT code gives the force constants, or VASP the forces on displaced atoms, from which our own scripts take them. The scripts impose the crystal's symmetry and the acoustic sum rule, and find the modes.", "caveats": ["The ground state's runs didn't search the filling of the open d or f shell, so a state of lower energy, perhaps with a gap, may have been missed."]}, "notes": ["Our DFT code calculated the vibrations at Γ by perturbation theory in LDA, for the relaxed crystal, in its magnetic order."], "values": {"lowest_optical_vibration_at_Γ_in_cm⁻¹": 160, "highest_vibration_at_Γ_without_the_longitudinal_shift_in_cm⁻¹": 160}, "structure": {"cell": {"a": 5.893}, "sites": [["Eu", "4a", 0, 0, 0], ["Se", "4b", 0.5, 0.5, 0.5]], "relaxed_in": "LDA", "starting_structure": "a measured one from the Crystallography Open Database"}, "notes_on_the_results": {"notes": ["Optical vibrations at Γ in cm⁻¹: 160 (×3). Its kinetic energy is 66% Se and 34% Eu.", "Each element's frequency in cm⁻¹, if one of its atoms moved in every primitive cell, all in step, with the other atoms held, as a root mean square over sites and directions: Eu 93 and Se 130. The root mean square of all the frequencies at Γ, with the three acoustic ones as zero, is 113 cm⁻¹."]}, "run_times": {"this_calculation": ["Our DFT code, LDA DFPT Γ-point phonons with their ground state (2 atoms, 16×16×16 k-mesh, spin-polarised): 27 s on 16 vCPUs (AMD EPYC)."]}}